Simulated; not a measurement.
{"material": "amorphous SiO₂/largely crystalline HfO₂ with an oxide layer of 50% Tm and 50% Y", "family": "dipole layers between amorphous silica and largely crystalline hafnia", "design": {"dopant": "Y", "codopant": "Tm", "share": 50}, "added_cations_1e14_per_cm2": {"Tm": 3.63, "Y": 3.63}, "method": "Learned potentials made this structure. NEP89 quenched the two films, and PET-MAD relaxed them, and then, with every mass set to 25 u, melted the middle of the stack at 5000 K, held it at 3200 K for 4.5 ps, cooled it to 1400 K in 9 ps and then to 100 K, and relaxed it. r²SCAN in our DFT code at 500 eV (PAW, Γ point, dipole correction) then relaxed it for up to 12 steps, towards 0.12 eV/Å. Atoms tagged 0 stayed where the potentials put them, and those tagged 2 moved as one body. The undoped stacks' and crystalline oxides' values were calculated beforehand in our DFT code, with the same PAW files. A threshold shift is the vacuum step of a blank, which is the same stack with a layer of HfO₂, less this stack's. The learned potential is poor for open 4f shells, so it melted Lu in place of Tm, and only the DFT relaxation tells the two apart. There Tm is trivalent, with its 4f electrons held in the core, so their levels are left out of the gap.", "check_against_measurements": "This method missed its check: for six elements, differences between mean shifts were 0.32 V off, where 0.25 was allowed and predicting no change gives 0.44. That supports a large change's direction, and not its size. The other quantities are unchecked. No measured shift was compared for Tm. Measured with Y alone, in other stacks: −0.14 V for 0.1 nm of its oxide, and −0.22 V for 0.7 nm (Zheng et al., IEEE Transactions on Electron Devices, 2022).", "limits": "There is no silicon channel, gate metal or fixed charge, and the layer was put at the interface by hand. The potentials have no explicit long-range electrostatics. PET-MAD's energies favour large dipoles more than r²SCAN's do, so it probably exaggerates differences between layers. The slab's free faces can set its gap. The melt's height is fixed by an assumed volume for each oxide, which the added thickness mostly repeats.", "note": "This is one small glass. Its step scatters from glass to glass by 0.6 to 1.2 V, depending on the layer, so only the mean of many is a prediction. A state's shares are as our DFT code divides it among the atoms, and another division would give other shares.", "caution": "Some of these results are doubtful; see the notes after them.", "zero_of_the_shifts": "The blank only adds HfO₂ to HfO₂, which should shift nothing, yet its vacuum step lies 0.26 ± 0.05 V from that of the stack with no layer, for an unknown cause. So the zero of these shifts is unsure by about that much, and those from the blank were mostly more negative than the measured ones.", "threshold_shift_of_all_cells_V": {"mean": -0.305, "standard_error": 0.077, "cells": 127, "mean_from_the_stack_with_no_layer": -0.043}, "r2SCAN": {"vacuum_step_hafnia_less_silica_eV": -0.449, "slab_gap_eV": 3.896, "highest_filled_state_shares": {"Si": 0.02, "O": 0.95, "Hf": 0.01, "Tm": 0.0, "Y": 0.01}, "lowest_empty_state_shares": {"Si": 0.33, "O": 0.65, "Hf": 0.0, "Tm": 0.01, "Y": 0.0}, "threshold_shift_V": -0.956, "largest_force_left_eV_per_angstrom": 0.449, "dopants": {"Tm": {"effective_coordination_number": 5.23, "oxygen_bond_angstrom": 2.218, "share_of_its_oxygens_on_Si": 0.75, "share_of_its_oxygens_on_Hf": 0.4}, "Y": {"effective_coordination_number": 6.03, "oxygen_bond_angstrom": 2.309, "share_of_its_oxygens_on_Si": 0.52, "share_of_its_oxygens_on_Hf": 0.6}}, "Si_O_Si_bridges": 37, "oxygens_on_one_Si": 21, "O_O_bonds": 0}, "structure_from_the_learned_potentials": {"cell_angstrom": [10.5, 10.5, 29.0], "elements": "Si O Si O O Si Si O Si O O O O Si O Si O O O O Si O Si O O Si Si Si O O O O Si O O Si O O O Si O O O Si O Si O O O O O O O Si Si O O O O O O O Si Si Si O Si O O Si O O O Hf O O O Hf Hf O Hf O O O O O O O O O O Hf O O O Hf O O O Hf O O O O O Hf O O O Hf O Hf O Hf Hf O Hf O O O O O Hf Hf O Hf Hf O O O Hf O Hf Hf O O Hf O O O Hf O Hf Hf O Tm O Tm O O O O O O Y Y O O O Tm Tm Y Y O", "tags": "00001100011011111111101000011110101011010100110101001100111000000000110012211121221212212221111111212211222122122122121112221111221221122122211111111111111111111111", "positions_angstrom": [[4.75, 7.036, 8.723], [2.42, 5.132, 5.978], [0.911, 1.338, 6.242], [9.968, 1.146, 5.473], [8.048, 2.038, 15.002], [7.341, 5.564, 9.459], [4.015, 5.354, 6.355], [6.361, 6.863, 8.933], [9.177, 10.267, 5.906], [1.683, 9.051, 9.801], [5.4, 6.55, 15.38], [8.077, 5.046, 8.076], [4.962, 5.381, 12.418], [4.326, 0.937, 11.077], [6.555, 4.25, 10.114], [0.156, 9.59, 10.404], [7.482, 8.477, 15.364], [2.688, 6.707, 12.501], [4.491, 0.745, 9.434], [1.514, 6.288, 9.038], [2.502, 5.025, 9.087], [4.184, 5.686, 7.964], [6.282, 9.378, 12.684], [8.884, 2.545, 8.188], [4.571, 6.675, 5.567], [6.017, 2.934, 6.33], [1.333, 4.062, 6.571], [6.486, 2.855, 10.974], [6.969, 8.074, 12.005], [8.985, 5.889, 15.982], [7.308, 2.925, 12.376], [9.097, 10.41, 7.546], [3.396, 5.277, 12.122], [2.568, 8.235, 5.586], [4.957, 2.403, 11.375], [8.727, 3.839, 7.215], [10.439, 9.312, 11.926], [6.909, 1.584, 9.929], [7.56, 3.459, 6.126], [1.677, 4.147, 14.366], [10.188, 4.301, 6.578], [0.166, 4.782, 14.159], [1.618, 2.688, 5.736], [0.97, 7.788, 8.939], [10.029, 8.168, 9.671], [7.018, 2.889, 14.028], [4.386, 8.223, 7.663], [5.53, 2.28, 14.296], [6.209, 0.022, 7.582], [10.006, 0.489, 9.883], [0.701, 8.116, 7.404], [10.209, 9.089, 5.386], [3.081, 4.692, 10.496], [5.248, 5.506, 16.586], [6.171, 10.5, 5.952], [0.667, 1.459, 7.842], [8.408, 6.069, 10.494], [7.373, 10.368, 13.275], [3.951, 7.298, 10.049], [5.818, 1.536, 5.491], [7.659, 10.104, 5.376], [1.819, 3.884, 8.092], [4.148, 8.184, 6.04], [5.887, 1.155, 8.692], [1.2, 8.951, 6.1], [4.926, 4.071, 5.938], [9.696, 1.158, 8.432], [5.078, 9.391, 5.451], [1.603, 2.618, 14.758], [9.831, 6.115, 14.61], [1.77, 10.483, 6.112], [5.759, 2.565, 7.901], [6.831, 7.549, 20.013], [4.341, 2.425, 23.199], [0.341, 9.429, 21.611], [1.402, 9.419, 17.865], [6.555, 0.608, 19.763], [5.559, 9.128, 19.503], [7.007, 7.675, 22.097], [2.496, 9.156, 13.671], [4.343, 5.924, 23.198], [3.198, 0.676, 23.621], [1.492, 2.35, 17.841], [5.64, 7.673, 23.569], [2.378, 5.129, 15.481], [0.343, 5.927, 21.611], [5.591, 9.428, 21.613], [9.199, 5.292, 18.506], [0.388, 4.175, 23.566], [8.117, 2.425, 21.808], [8.119, 5.925, 21.806], [2.886, 7.825, 18.241], [1.526, 7.822, 20.008], [9.26, 2.568, 18.094], [6.606, 5.559, 17.552], [5.546, 5.896, 19.482], [4.244, 4.262, 19.475], [1.565, 0.723, 19.901], [8.447, 4.175, 23.619], [2.595, 0.626, 17.817], [5.588, 2.426, 21.612], [3.199, 7.676, 23.62], [6.762, 4.205, 20.001], [6.102, 0.202, 16.177], [0.338, 2.424, 21.608], [9.592, 2.424, 23.196], [3.196, 4.176, 23.624], [10.225, 0.057, 14.634], [5.638, 4.174, 23.568], [9.595, 9.424, 23.199], [9.474, 0.586, 19.667], [9.592, 5.924, 23.196], [0.391, 0.676, 23.568], [0.178, 6.074, 19.427], [1.756, 4.175, 22.095], [2.869, 9.426, 21.809], [5.028, 1.885, 16.156], [5.591, 5.925, 21.611], [5.242, 8.67, 13.734], [6.17, 8.429, 17.714], [4.264, 7.521, 19.756], [8.449, 0.677, 23.623], [4.343, 9.425, 23.198], [7.006, 0.675, 22.098], [1.16, 4.181, 19.856], [0.226, 9.442, 19.5], [8.382, 10.467, 15.048], [9.602, 7.894, 19.026], [2.866, 2.426, 21.81], [2.87, 5.924, 21.809], [5.49, 2.69, 19.477], [5.639, 0.677, 23.57], [1.755, 0.674, 22.094], [5.483, 8.814, 15.805], [1.583, 6.222, 18.0], [8.118, 9.426, 21.815], [1.758, 7.675, 22.095], [3.309, 0.801, 15.945], [8.449, 7.672, 23.623], [0.39, 7.676, 23.567], [7.005, 4.175, 22.095], [0.295, 7.373, 14.841], [8.039, 0.981, 18.285], [0.29, 2.35, 19.43], [6.644, 2.48, 17.719], [8.972, 7.606, 11.733], [2.884, 0.591, 11.673], [6.515, 6.235, 13.559], [7.097, 4.397, 14.646], [3.5, 8.273, 16.338], [4.205, 6.12, 17.71], [3.86, 9.77, 18.685], [8.682, 10.068, 17.138], [8.749, 6.42, 13.414], [3.245, 8.715, 11.733], [1.655, 0.609, 13.976], [4.128, 1.939, 18.183], [2.532, 4.192, 12.953], [5.24, 10.126, 11.621], [8.224, 4.128, 16.955], [2.332, 7.336, 14.695], [8.224, 7.552, 17.313], [2.69, 4.29, 17.668], [4.708, 3.993, 16.43]]}, "structure_after_r2SCAN": {"cell_angstrom": [10.5, 10.5, 29.0], "elements": "Si O Si O O Si Si O Si O O O O Si O Si O O O O Si O Si O O Si Si Si O O O O Si O O Si O O O Si O O O Si O Si O O O O O O O Si Si O O O O O O O Si Si Si O Si O O Si O O O Hf O O O Hf Hf O Hf O O O O O O O O O O Hf O O O Hf O O O Hf O O O O O Hf O O O Hf O Hf O Hf Hf O Hf O O O O O Hf Hf O Hf Hf O O O Hf O Hf Hf O O Hf O O O Hf O Hf Hf O Tm O Tm O O O O O O Y Y O O O Tm Tm Y Y O", "tags": "00001100011011111111101000011110101011010100110101001100111000000000110012211121221212212221111111212211222122122122121112221111221221122122211111111111111111111111", "positions_angstrom": [[4.75, 7.036, 8.723], [2.42, 5.132, 5.978], [0.911, 1.338, 6.242], [9.968, 1.146, 5.473], [7.707, 1.84, 14.956], [7.371, 5.576, 9.462], [4.015, 5.354, 6.355], [6.361, 6.863, 8.933], [9.177, 10.267, 5.906], [1.697, 9.067, 9.742], [4.77, 6.3, 15.054], [8.077, 5.046, 8.076], [4.778, 5.075, 12.326], [4.249, 0.834, 10.948], [6.574, 4.264, 10.138], [0.188, 9.596, 10.387], [6.988, 8.103, 15.073], [2.569, 6.506, 12.353], [4.438, 0.743, 9.309], [1.52, 6.29, 9.015], [2.521, 5.035, 9.027], [4.184, 5.686, 7.964], [6.173, 9.2, 12.425], [8.884, 2.545, 8.188], [4.571, 6.675, 5.567], [6.017, 2.934, 6.33], [1.333, 4.062, 6.571], [6.398, 2.831, 10.934], [7.006, 7.934, 11.883], [8.758, 5.626, 15.656], [7.174, 2.8, 12.355], [9.097, 10.41, 7.546], [3.22, 5.042, 12.024], [2.568, 8.235, 5.586], [4.867, 2.313, 11.258], [8.727, 3.839, 7.215], [10.533, 9.43, 11.938], [6.899, 1.57, 9.916], [7.56, 3.459, 6.126], [1.284, 3.761, 14.078], [10.188, 4.301, 6.578], [-0.282, 4.235, 13.826], [1.618, 2.688, 5.736], [0.97, 7.788, 8.939], [10.056, 8.153, 9.741], [6.697, 2.693, 13.934], [4.386, 8.223, 7.663], [5.227, 2.026, 14.072], [6.209, 0.022, 7.582], [10.003, 0.477, 9.872], [0.701, 8.116, 7.404], [10.209, 9.089, 5.386], [3.017, 4.55, 10.413], [4.714, 5.217, 16.242], [6.171, 10.5, 5.952], [0.667, 1.459, 7.842], [8.509, 6.106, 10.398], [7.148, 10.243, 13.106], [3.916, 7.23, 10.031], [5.818, 1.536, 5.491], [7.659, 10.104, 5.376], [1.819, 3.884, 8.092], [4.148, 8.184, 6.04], [5.887, 1.155, 8.692], [1.2, 8.951, 6.1], [4.926, 4.071, 5.938], [9.696, 1.158, 8.432], [5.078, 9.391, 5.451], [1.317, 2.22, 14.417], [9.408, 5.606, 14.176], [1.77, 10.483, 6.112], [5.759, 2.565, 7.901], [6.319, 7.247, 19.64], [3.811, 2.127, 22.852], [-0.19, 9.131, 21.263], [0.877, 9.117, 17.527], [6.026, 0.322, 19.461], [5.033, 8.838, 19.168], [6.477, 7.377, 21.749], [2.267, 8.883, 13.579], [3.813, 5.626, 22.85], [2.668, 0.378, 23.273], [0.956, 2.03, 17.48], [5.11, 7.376, 23.221], [1.809, 4.803, 15.235], [-0.187, 5.629, 21.263], [5.061, 9.13, 21.265], [8.627, 5.101, 18.183], [-0.142, 3.877, 23.218], [7.587, 2.127, 21.46], [7.589, 5.628, 21.458], [2.371, 7.528, 17.947], [1.0, 7.54, 19.667], [8.735, 2.301, 17.847], [6.092, 5.299, 17.179], [5.024, 5.602, 19.141], [3.713, 3.978, 19.169], [1.055, 0.419, 19.558], [7.917, 3.878, 23.271], [2.081, 0.317, 17.468], [5.058, 2.129, 21.264], [2.669, 7.378, 23.272], [6.236, 3.913, 19.646], [5.678, -0.091, 15.835], [-0.192, 2.126, 21.26], [9.062, 2.126, 22.848], [2.666, 3.878, 23.276], [9.792, -0.37, 14.615], [5.108, 3.876, 23.221], [9.065, 9.127, 22.851], [8.959, 0.318, 19.413], [9.062, 5.626, 22.848], [-0.139, 0.379, 23.22], [-0.339, 5.802, 19.089], [1.226, 3.878, 21.747], [2.339, 9.128, 21.461], [4.559, 1.593, 15.875], [5.061, 5.627, 21.264], [5.002, 8.443, 13.334], [5.613, 8.144, 17.363], [3.752, 7.234, 19.442], [7.919, 0.38, 23.276], [3.813, 9.128, 22.85], [6.476, 0.378, 21.75], [0.649, 3.891, 19.494], [-0.308, 9.164, 19.152], [7.936, 10.205, 14.949], [9.083, 7.603, 18.737], [2.336, 2.128, 21.462], [2.34, 5.627, 21.461], [4.949, 2.406, 19.159], [5.109, 0.379, 23.222], [1.225, 0.377, 21.746], [4.944, 8.564, 15.5], [1.064, 5.94, 17.666], [7.588, 9.128, 21.467], [1.227, 7.378, 21.747], [2.916, 0.425, 15.654], [7.918, 7.375, 23.275], [-0.14, 7.379, 23.219], [6.475, 3.878, 21.747], [-0.146, 6.894, 13.836], [7.526, 0.72, 18.055], [-0.206, 2.05, 19.099], [6.107, 2.18, 17.419], [9.087, 7.428, 11.885], [2.836, 0.412, 11.557], [6.204, 6.166, 13.397], [6.662, 4.182, 14.607], [3.0, 7.991, 16.066], [3.685, 5.814, 17.396], [3.338, 9.489, 18.388], [8.145, 9.724, 16.999], [8.255, 5.83, 13.065], [3.196, 8.596, 11.699], [1.128, 0.2, 13.683], [3.579, 1.668, 17.877], [2.237, 3.992, 12.759], [5.196, 9.982, 11.351], [7.764, 3.849, 16.642], [1.916, 6.982, 14.396], [7.686, 7.182, 17.08], [2.172, 3.974, 17.402], [4.173, 3.699, 16.105]]}, "notes_on_the_results": {"known_limit": "Where our DFT code holds a lanthanide's 4f shell in the core, it uses pslibrary's PAW files with an added f projector. That projector was set by agreement with VASP, so a repeat in VASP isn't wholly independent. "}, "run_times": ["melt and quench of 2 cells with the learned potential PET-MAD, 64 runs (164 atoms): 2,358 to 5,002 s each on 4 vCPUs (AMD EPYC, Intel Xeon).", "r²SCAN relaxation in our DFT code, 128 runs (164 atoms): 153 to 1,364 s each on 16 vCPUs (AMD EPYC, Intel Xeon).", "HSE06 single point in our DFT code, 4 runs (164 atoms): 832 to 1,126 s each on 16 vCPUs (AMD EPYC, Intel Xeon)."]}